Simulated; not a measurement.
{"formula": "Co5MnSe8", "space_group": "F-43m", "property": "magnetic ground state among collinear orders", "method": {"name": "r²SCAN", "program": "dft", "known_error": "On insulators without a U in our tests, it told rightly whether a magnet has a net moment or is an antiferromagnet in 124 of 135, missed measured ordered moments by 0.4 μB on average, and gave an order to 9 of 22 that really have none. Its competing phases and elements may have used any of our builds. Put on one zero, their energies agreed within 0.13 meV per atom in nine of ten, but about one magnetic run in fifty ended in another state."}, "notes": ["The moments are spins alone, and a site's is that within a sphere whose radius is about 0.4 of its atom's shortest bond.", "A label such as Co1 counts that element's sites, in the structure's order.", "r²SCAN's large moments can open a gap in a chalcogenide or pnictide of Fe, Co or Ni that is really a metal, as FeSe is, though a real gap may also be over twice as wide."], "caution": "Some of these results are doubtful; see the notes after them.", "structure": {"cell": {"a": 10.084}, "sites": [["Co", "4a", 0, 0, 0], ["Co", "16e", 0.6252, 0.6252, 0.6252], ["Mn", "4c", 0.25, 0.25, 0.25], ["Se", "16e", 0.3896, 0.3896, 0.3896], ["Se", "16e", 0.8626, 0.8626, 0.8626]], "relaxed_in": "r²SCAN", "starting_structure": "a calculated one from the Alexandria database"}, "values": {"magnetic_order": "ferrimagnetic", "kind_of_order_is_decided_in_this_method": true, "net_moment_μB_per_formula_unit": 2.0, "magnetisation_T": 0.091, "site_moments_μB": {"Co1": -2.13, "Co2": 0.07, "Mn": 3.94, "Se1": -0.06}, "list_of_orders": [{"order": "the ground state's order (spins opposed in all of the Co1–Mn pairs at 4.38 Å)", "energy_meV_per_magnetic_atom": -95}, {"order": "spins opposed in half of the Co1–Mn pairs at 4.38 Å", "energy_meV_per_magnetic_atom": -53}, {"order": "parallel spins", "energy_meV_per_magnetic_atom": 0}]}, "ground_state": {"method": "r²SCAN", "program": "dft", "energy_above_hull_meV_per_atom": 18}, "notes_on_the_results": {"notes": ["By their coarse meshes of k-points, the list's energies can be several meV off.", "Spins are opposed in all of the Co1–Mn pairs at 4.37 Å.", "This is the lowest state found from 17 collinear starts. The list's distances and energies, per magnetic atom, are from rougher runs with fewer k-points, on the structure relaxed from parallel spins. With the two compared states relaxed and with the full k-points, this state lies 99 meV per magnetic atom below parallel spins. In the list, the state at 0 is a metal. The atoms that count as magnetic here are 1/5 of the Co and all of the Mn."]}}